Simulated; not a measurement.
{"formula": "Sr2CoN2", "space_group": "I4/mmm", "property": "altermagnetism and spin splitting", "method": {"name": "r²SCAN", "program": "dft", "known_error": "Its classing of a given order agreed with a second analysis for all 137 antiferromagnets in our tests, so it is as sure as the calculated order and structure."}, "notes": ["These values belong to the calculated collinear order, which may well not be the real one, and another order would have others.", "In the calculated order, spins are opposed in half of the Co–Co pairs at 3.83 Å and in all at 5.42 Å. The real crystal's pattern can be another.", "The remaining notes are on the crystal's structure and ground state.", "r²SCAN can choose the wrong magnetic order, or give one to a crystal that really has none."], "caution": "The crystal's structure or ground state is in some doubt; see the notes after the results.", "structure": {"cell": {"a": 3.829, "c": 12.648}, "sites": [["Sr", "4e", 0, 0, 0.3484], ["Co", "2a", 0, 0, 0], ["N", "4e", 0, 0, 0.1402]], "relaxed_in": "r²SCAN", "starting_structure": "a calculated one from the Materials Project"}, "values": {"is_altermagnet": false, "largest_spin_moment_within_a_sphere_μB": 2.06}, "ground_state": {"method": "r²SCAN", "program": "dft", "energy_above_hull_meV_per_atom": 0, "magnetic_order": "antiferromagnetic"}, "notes_on_the_results": {"notes": ["It isn't an altermagnet, since a translation takes one spin's atoms to the other's, which makes the two spins' bands the same at every k-point. None of the orders that were searched is one.", "The remaining notes are on the crystal's structure and ground state.", "Without a U, the gap in r²SCAN of a compound with moments on an open d shell can be several times too narrow."]}}